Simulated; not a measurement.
{"formula": "Pd3InO6", "space_group": "Cmmm", "property": "optical response and colour of a metal", "method": {"name": "r²SCAN", "program": "dft", "known_error": "In our tests on 21 metals, its reflectance near 633 nm missed the measured one by 4 percentage points in the median, but by 19 to 28 in copper, TiN and AuAl₂, and in an earlier test by 38 in VN."}, "notes": ["The spectrum is that of independent particles, without local fields or spin–orbit coupling. The free electrons' damping isn't calculated, but taken as 0.1 eV. The transitions between bands are smeared by 0.1 eV, and their lifetimes, which would smooth peaks and dips, are left out.", "A reflectance is a flat surface's at normal incidence, and the colour is that of its mirror reflection in daylight. They and ε are means over polarisations. The film is free-standing and has that mean ε, and the sunlight is AM1.5G. The sphere is far smaller than the wavelength, and a value for a range is a mean over photon energy.", "These are the figures of the magnetic order that is given, and can change much with that order. The plasma energy and colour can be far off if the moments are false.", "The lowest plasmon is taken as the first energy at which ε₁ rises through zero with an ε₂ under 2, or under 5 if that zero is sharp. The strongest peak of energy loss can lie far higher.", "The remaining notes are on the crystal's structure and ground state.", "Without a U, r²SCAN can turn an insulating oxide or halide with moments into a metal.", "r²SCAN can give a metal moments that are too large, or that the real one lacks, and can choose the wrong order."], "structure": {"cell": {"a": 7.031, "b": 9.973, "c": 3.31}, "sites": [["Pd", "2a", 0, 0, 0], ["Pd", "4f", 0.25, 0.25, 0.5], ["In", "2b", 0.5, 0, 0], ["O", "4j", 0, 0.3499, 0.5], ["O", "8p", 0.2108, 0.1281, 0]], "relaxed_in": "r²SCAN", "starting_structure": "a calculated one from the Alexandria database"}, "values": {"unscreened_plasma_energy_of_free_electrons_eV": 2.01, "least_unscreened_plasma_energy_over_polarisations_eV": 1.41, "polarisation_of_plasmon_and_onset": "along c", "lowest_plasmon_eV": 0.87, "interband_onset_eV": null, "width_of_clear_window_above_plasmon_eV": 0.0, "reflectance_percent": {"450 nm": 38, "550 nm": 41, "633 nm": 38, "650 nm": 38}, "permittivity_at_633_nm": {"ε1": 12, "ε2": 11}, "interband_ε2": {"0.5 eV": 11, "0.75 eV": 4.1, "1 eV": 3.0, "1.25 eV": 2.3, "1.5 eV": 3.4, "2 eV": 11, "3 eV": 9.3, "5 eV": 6.1}, "colour_CIELAB": {"L*": 69, "a*": -2, "b*": 3, "C*": 3}, "sunlight_absorbed_by_an_opaque_piece_percent": 65, "daylight_through_a_10_nm_film_percent": 35, "width_of_hyperbolic_range_eV": 0.05, "absorption_of_a_small_sphere_in_water_um2_per_um3": {"400 to 700 nm": 13, "700 to 1350 nm": 3.1}, "mean_interband_ε2_from_800_to_2500_nm": 4.1}, "ground_state": {"method": "r²SCAN", "program": "dft", "energy_above_hull_meV_per_atom": 20, "magnetic_order": "antiferromagnetic"}, "notes_on_the_results": {"notes": ["The free electrons' plasma energy is 2.01 eV (1.4 along a, 1.6 along b and 2.8 along c). The plasmon is given for light polarised along c, where the crystal conducts best. With the transitions between bands, the lowest plasmon lies at 0.87 eV, where that polarisation's ε₁ rises through zero and ε₂, with the free electrons' part, is 3.9. With such a loss a zero counts only if its width is under a fifth of its energy, and this one's width is 0.16 eV, which depends on the assumed damping. By axis, the lowest plasmons are: 7.67 eV (a zero at 0.42 eV is too damped) along a, none under 8 eV (a zero at 0.45 eV is too damped) along b and 0.87 eV along c.", "Up to 8 eV, the mean ε₂ of the transitions between bands has local peaks of 13 at 2.2 eV and 7.3 at 4.6 eV. For light polarised along c, the ε₂ of the transitions between bands is already over 1 at 0.3 eV, the lowest energy that is looked at, so no onset is given. It is over 1 at the plasmon, so no clear window, in which it would stay under 1, opens there.", "At 633 nm, by axis, ε is 11 + 6.8i along a, 14 + 15i along b and 11 + 9.8i along c. Depending on the polarisation, it reflects 33% along a, 45% along b and 37% along c, a contrast of 11 points by the unrounded values.", "Between 0.5 and 5 eV, a small sphere of it in water absorbs with its most prominent peak at 3.80 eV, where its cross-section for each volume is 40 μm² per μm³ and ε is −0.16 + 5.2i for the polarisation that absorbs most. By 5 eV that cross-section has risen further, to 51. The sphere's plasmon needs ε₁ near −3.5 and a small ε₂.", "From 0.74 eV to 0.79 eV the crystal is hyperbolic: ε₁ is negative for one polarisation and positive for another, and in both larger in size than ε₂. The loss matters least at 0.77 eV, where ε is 4.6 + 3.5i along a, 6.2 + 6.0i along b and −6.0 + 4.7i along c. Its lower end is set by the positive ε₁, and just beyond it ε is 6.2 + 6.4i along b. Its upper end is set by the negative ε₁, and just beyond it ε is −3.9 + 4.1i along c."]}, "run_times": {"this_property": ["r²SCAN single point with independent-particle optics (10 atoms, 768 k-points, 107 bands, k·p interpolation between the k-points, spin-polarised): 69 s on 16 vCPUs (AMD EPYC)."]}}